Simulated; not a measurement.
{"formula": "EuLu2Se4", "space_group": "Pnma", "property": "refractive index and optical absorption", "method": {"name": "r²SCAN+rVV10 by independent particles, moved to HSE06's gap, without excitons, local fields, phonons or spin–orbit coupling", "program": "dft", "known_error": "We have no test on magnets, and in our tests on 54 other crystals with direct gaps over 1.2 eV, it missed the refractive index measured below the gap by 3% on average."}, "notes": ["The onsets share the error of HSE06's gap. In our tests on three rock-salt chalcogenides of divalent europium, HSE06's gap was 1 to 1.5 eV narrower than the measured one, and we have no test on its other compounds.", "The remaining notes are on the crystal's structure and ground state.", "r²SCAN can make the volume of a compound of divalent Eu 5% too small.", "r²SCAN puts europium's filled 4f states too high, so the real gap may be much wider than r²SCAN's.", "r²SCAN+rVV10 can choose the wrong magnetic order, or give one to a crystal that really has none."], "caution": "Some of these results are doubtful; see the notes after them.", "structure": {"cell": {"a": 12.312, "b": 4.025, "c": 14.564}, "sites": [["Eu", "4c", 0.2398, 0.25, 0.1667], ["Lu", "4c", 0.0601, 0.25, 0.3889], ["Lu", "4c", 0.0844, 0.25, 0.9033], ["Se", "4c", 0.093, 0.25, 0.5768], ["Se", "4c", 0.2957, 0.25, 0.8296], ["Se", "4c", 0.3708, 0.25, 0.5321], ["Se", "4c", 0.4712, 0.25, 0.2847]], "relaxed_in": "r²SCAN+rVV10", "starting_structure": "a calculated one from the Materials Project"}, "values": {"refractive_index_at_long_wavelengths": 2.53, "electronic_permittivity": 6.4, "refractive_index_at_589_nm": 2.57, "refractive_index_at_589_nm_by_polarisation": {"along a": 2.66, "along b": 2.5, "along c": 2.59}, "birefringence_at_long_wavelengths": 0.149, "birefringence_at_589_nm": 0.16, "abbe_number": null, "onset_of_direct_absorption_at_1_per_μm_eV": 1.74, "onset_above_band_gap_eV": 0.0, "onset_of_direct_absorption_at_10_per_μm_eV": 4.44, "direct_absorption_at_589_nm_per_μm": 6.5, "efficiency_of_an_ideal_solar_cell_0.5_μm_thick_by_direct_absorption_percent": 28.1}, "ground_state": {"method": "r²SCAN+rVV10", "program": "dft", "energy_above_hull_meV_per_atom": 0, "magnetic_order": "antiferromagnetic", "kind_of_order_is_decided_in_this_method": false}, "notes_on_the_results": {"notes": ["Every transition is moved up by 1.55 eV, which makes the least direct gap 1.74 eV, as in HSE06. That is also its band gap.", "The transition across r²SCAN+rVV10's least direct gap, at Γ, is weak: its Kane energy 2|p|²/m is 0.05 eV, as a mean over polarisations (0.00 along a, 0.14 along b and 0.00 along c). That is summed over the 2 transitions within about 0.03 eV of the lowest. The first transition at that point whose mean Kane energy is 1 eV or more lies 2.88 eV higher.", "Some polarisation reaches 1 per μm at 1.74 eV, and at 1.89 eV all of them do, a spread of 0.15 eV. By axis, it is first reached at 1.89 eV along a, 1.74 eV along b and 1.82 eV along c.", "Up to 9 eV, the mean ε₂, smoothed by 0.1 eV, has peaks of 1.9 at 2.0 eV, 1.5 at 2.9 eV, 10 at 5.5 eV and 8.4 at 7.6 eV.", "Light of 589 nm lies above the direct gap, so the index there is the real part of a complex one, which we haven't tested and which can change fast with the wavelength. The mean index doesn't rise from 656 nm to 486, where it is 2.83 and 2.60, so it has no Abbe number.", "Sunlight (AM1.5G) offers 21.4 mA/cm² above the band gap of 1.74 eV, of which a film 500 nm thick on a mirror, with no reflection at its front, absorbs 21.2. With only the radiative loss of a perfect absorber with that gap, a film's efficiency would be 28.1%. That is as uncertain as the absorption near the edge.", "The shift exceeds the gap that it corrects, so the strength of the absorption near the edge is uncertain. Where that absorption is strong, the index is uncertain too, even at long wavelengths. In a magnet one shift for all transitions is crude, and those within an ion's own shell, which colour many such crystals, are missing. r²SCAN+rVV10 misplaces the f levels of Eu, so the transitions from or to them are unreliable.", "The remaining notes are on the crystal's structure and ground state.", "The magnetic order is undecided, since the lowest states are too close to rank with confidence."]}, "run_times": {"this_property": ["HSE06 single point with band energies (28 atoms, 10 k-points, bands at 6 k-points, spin-polarised): 5.0 min on 32 vCPUs (Intel Xeon).", "r²SCAN+rVV10 single point with independent-particle optics (28 atoms, 81 k-points, 480 bands, k·p interpolation between the k-points, spin-polarised): 5.4 min on 16 vCPUs (AMD EPYC).", "r²SCAN+rVV10 single point with independent-particle optics (28 atoms, 81 k-points, 1 k-point for the optics, 123 empty bands, spin-polarised): 9.0 min on 16 vCPUs (Intel Xeon).", "Together these used 6.5 vCPU-hours."]}}